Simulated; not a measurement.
{"formula": "MoPt2Ge2Si", "space_group": "Pmc2_1", "property": "Bader charges", "method": {"name": "r²SCAN, with Bader's analysis of the density", "program": "our DFT code", "known_error": "In our tests on over 100 crystals, our DFT code's and VASP's mean charges of an element differed by 0.01 e in the median, and by about 0.3 e at most, in perchlorates, where our DFT code's match a calculation with all the electrons."}, "notes": ["Sites are numbered by element in the order of the structure's list, and are given only where an element's atoms differ by 0.05 e or more.", "A Bader charge is not an oxidation state: in a salt it's usually smaller, and in an alloy it also counts how the atoms share the space.", "Our own script averages the atoms' charges, and gives any maximum of the density on a bond between two like atoms of a non-metal or metalloid to those atoms.", "Electrons between the atoms, as in an electride, count as an atom's unless the density has a maximum there.", "The values leave out spin–orbit coupling."], "values": {"mean_charges_e": {"Mo": 0.52, "Pt": -0.95, "Ge": 0.18, "Si": 1.02}, "charges_of_unlike_sites_e": {"Pt1": -0.98, "Pt2": -0.92, "Ge1": 0.05, "Ge2": 0.31}, "mean_basin_volumes_Å3": {"Mo": 14.8, "Pt": 19.5, "Ge": 14.1, "Si": 11.2}}, "structure": {"cell": {"a": 3.576, "b": 9.325, "c": 5.595}, "sites": [["Mo", "2a", 0, 0.105, 0], ["Pt", "2a", 0, 0.2189, 0.4962], ["Pt", "2b", 0.5, 0.4722, 0.506], ["Ge", "2b", 0.5, 0.0653, 0.3242], ["Ge", "2b", 0.5, 0.2766, 0.8177], ["Si", "2a", 0, 0.3775, 0.1638]], "relaxed_in": "r²SCAN", "starting_structure": "a calculated one from the Open Quantum Materials Database"}, "ground_state": {"method": "r²SCAN", "program": "our DFT code", "energy_above_hull_meV_per_atom": 12, "magnetic_order": "none"}, "run_times": {"this_property": ["Our DFT code, r²SCAN single point with Bader charges (12 atoms, 462 k-points): 2.0 min on 4 vCPUs (Intel Xeon)."]}}